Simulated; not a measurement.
{"formula": "AgCuS", "space_group": "Pnma", "property": "point defect", "of": {"defect": "F on S's site"}, "method": {"name": "HSE06 supercell at one k-point, with the atoms held where r²SCAN left them after a search in PBEsol, and corrected for its size", "program": "VASP 6.6.1, with our DFT code for the band gap and the permittivities, and pydefect 0.10.1 for the correction"}, "notes": ["Only the nearest neighbours are listed, so longer bonds may be left out.", "The remaining notes are on the crystal's structure and ground state.", "A measured crystal that otherwise matches it is reported with a distortion to a lower symmetry, which the calculated one lacks.", "r²SCAN puts Cu's and Ag's filled d levels too high, so such a compound's gap is typically 0.6 to 1.1 eV too narrow, and can close."], "values": {"host_band_gap_eV": 1.22, "stable_charges": [1, -1], "transition_levels": [{"charges": "+1/-1", "above_valence_band_eV": 0.62, "below_conduction_band_eV": 0.6}]}, "structure": {"cell": {"a": 8.156, "b": 3.98, "c": 6.577}, "sites": [["Ag", "4c", 0.0127, 0.25, 0.1787], ["Cu", "4c", 0.24, 0.25, 0.8015], ["S", "4c", 0.2268, 0.25, 0.4519]], "relaxed_in": "r²SCAN", "starting_structure": "a measured one from the Crystallography Open Database"}, "ground_state": {"method": "r²SCAN", "program": "our DFT code", "energy_above_hull_meV_per_atom": 17, "magnetic_order": "none"}, "notes_on_the_results": {"notes": ["Charges from +1 to −1 were calculated, in a supercell of 48 atoms whose images lie 10.3 Å apart. There, at one mean-value k-point, away from Γ, VASP relaxed 13 defect structures with PBEsol, and then, with r²SCAN, the best at each charge that the defect held. A relaxation stops, often at its first step in the second functional, once it is predicted to gain under 4 meV more in the first or 8 meV in the second, and that gain is counted. One that runs out of steps may have up to 50 meV left. The size correction (after Kumagai and Oba) uses a static permittivity of 12 to 22 by axis. Of two sites it is on the one that is lowest at a charge of +1, by 0.01 eV in PBEsol. Its other charges were started only there, and on another site its levels may differ.", "VASP then ran HSE06 on three of the defect's structures and on the perfect cell, with the atoms held. Those are the states that were stable in r²SCAN or might become so, and the hybrid hasn't tested any other charge. The valence-band top is the perfect cell's highest level, moved by r²SCAN's step from its k-point to the true top, and the gap of 1.2 eV is HSE06's by our DFT code.", "As the Fermi level rises through the gap, the defect's charge goes from +1 to −1. (+1/−1) lies 0.62 eV above the valence-band top and 0.60 eV below the conduction-band bottom. It takes more than one electron at once (negative U), and there the charge 0 lies 0.14 eV higher.", "Counting from the valence-band top, the study from r²SCAN's energies, in the same gap, has (+1/−1) at 0.65 eV.", "At a charge of +1, it has 2 Cu at 2.05 to 2.26 Å and 2 Ag at 2.33 to 2.38 Å, where S had 3 Cu at 2.24 to 2.30 Å and 2 Ag at 2.50 Å (of which 1 Cu is now 3.26 Å away), and lies 0.6 Å off the site. At a charge of −1, it has 2 Cu at 2.10 to 2.13 Å and 1 Ag at 2.36 Å, where S had 3 Cu at 2.24 to 2.30 Å and 2 Ag at 2.50 Å (of which 1 Ag is now 3.41 Å away and 1 Cu is now 3.46 Å away), and lies 1.3 Å off the site, and 2 Ag atoms have moved 0.7 to 0.8 Å off their sites.", "The remaining notes are on the crystal's structure and ground state.", "The crystal's relaxation began in space group Pmc2_1 with 12 atoms in the primitive cell, and ended within 0.03 Å of the higher symmetry of space group Pnma."], "on_the_method": {"known_error": "Twenty donors' levels were 0.13 eV from measured ones on average, but the eight deeper than 0.1 eV were 0.3 off and the worst 1.2."}}, "run_times": {"this_property": ["Our DFT code, r²SCAN single point, 2 runs (12 atoms): 11 s (54 k-points) and 27 s (200 k-points) on 4 vCPUs (AMD EPYC).", "Our DFT code, HSE06 single point with band energies (12 atoms, 72 k-points, bands at 2 k-points): 1.9 min on 16 vCPUs (AMD EPYC).", "Our DFT code, r²SCAN single point with band energies (12 atoms, 108 k-points, bands at 4 k-points): 17 s on 4 vCPUs (AMD EPYC).", "Our DFT code, r²SCAN DFPT Γ-point phonons, permittivity and Born charges with their ground state (12 atoms, 200 k-points, further k-points of its own for the field's response): 2.9 min on 16 vCPUs (AMD EPYC).", "pydefect, finite-size charge corrections, 14 runs: 2 to 3 s each on 4 vCPUs, summing to 30 s.", "Its runs, timed or not, include those on the perfect crystal, and the semilocal search for the defect's structures."]}}